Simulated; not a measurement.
{"formula": "C19H12Cl2N2O4", "space_group": "P-1", "property": "electric field gradients and quadrupole couplings", "method": {"name": "r²SCAN+rVV10", "program": "dft", "known_error": "In our tests on 74 crystals, 83 quadrupole couplings of various elements lay typically 10% from the measured ones, and within 25% four times in five, though small ones can be far off."}, "notes": ["The gradients are for atoms at rest. Vzz is the tensor's principal value of largest size. A coupling is the size of eQVzz/h, for the isotope's tabulated quadrupole moment Q (Stone, IAEA, INDC(NDS)-0833, 2021). A site's number counts its element's sites in the structure's order.", "Our tests had no ²H, and no ¹⁴N in a molecule. Where water or a CH₃, NH₃ or NH₄ group turns, a measured coupling is an average, and can be far smaller."], "caution": "Some of these results are doubtful; see the notes after them.", "values": {"sites": {"C1": {"Vzz_1e21_V_per_m2": -3.58, "asymmetry": 0.61}, "C2": {"Vzz_1e21_V_per_m2": 2.14, "asymmetry": 0.18}, "C3": {"Vzz_1e21_V_per_m2": 3.76, "asymmetry": 0.27}, "C4": {"Vzz_1e21_V_per_m2": 2.22, "asymmetry": 0.28}, "C5": {"Vzz_1e21_V_per_m2": -3.27, "asymmetry": 0.94}, "C6": {"Vzz_1e21_V_per_m2": 2.74, "asymmetry": 0.09}, "C7": {"Vzz_1e21_V_per_m2": 2.52, "asymmetry": 0.18}, "C8": {"Vzz_1e21_V_per_m2": 1.64, "asymmetry": 0.33}, "C9": {"Vzz_1e21_V_per_m2": 2.47, "asymmetry": 0.25}, "C10": {"Vzz_1e21_V_per_m2": 2.63, "asymmetry": 0.21}, "C11": {"Vzz_1e21_V_per_m2": -2.42, "asymmetry": 0.38}, "C12": {"Vzz_1e21_V_per_m2": 2.75, "asymmetry": 0.86}, "C13": {"Vzz_1e21_V_per_m2": 3.67, "asymmetry": 0.25}, "C14": {"Vzz_1e21_V_per_m2": -3.74, "asymmetry": 0.41}, "C15": {"Vzz_1e21_V_per_m2": 3.58, "asymmetry": 0.18}, "C16": {"Vzz_1e21_V_per_m2": 2.22, "asymmetry": 0.18}, "C17": {"Vzz_1e21_V_per_m2": -3.0, "asymmetry": 0.74}, "C18": {"Vzz_1e21_V_per_m2": 2.19, "asymmetry": 0.26}, "C19": {"Vzz_1e21_V_per_m2": -3.16, "asymmetry": 0.8}, "H1": {"Vzz_1e21_V_per_m2": 2.92, "asymmetry": 0.04, "isotope": "2H", "quadrupole_coupling_size_MHz": 0.202, "highest_NQR_line_MHz": 0.153}, "H2": {"Vzz_1e21_V_per_m2": 2.85, "asymmetry": 0.06, "isotope": "2H", "quadrupole_coupling_size_MHz": 0.197, "highest_NQR_line_MHz": 0.151}, "H3": {"Vzz_1e21_V_per_m2": 2.83, "asymmetry": 0.08, "isotope": "2H", "quadrupole_coupling_size_MHz": 0.195, "highest_NQR_line_MHz": 0.151}, "H4": {"Vzz_1e21_V_per_m2": 1.87, "asymmetry": 0.28, "isotope": "2H", "quadrupole_coupling_size_MHz": 0.13, "highest_NQR_line_MHz": 0.106}, "H5": {"Vzz_1e21_V_per_m2": 2.86, "asymmetry": 0.07, "isotope": "2H", "quadrupole_coupling_size_MHz": 0.197, "highest_NQR_line_MHz": 0.151}, "H6": {"Vzz_1e21_V_per_m2": 2.86, "asymmetry": 0.07, "isotope": "2H", "quadrupole_coupling_size_MHz": 0.197, "highest_NQR_line_MHz": 0.152}, "H7": {"Vzz_1e21_V_per_m2": 2.9, "asymmetry": 0.07, "isotope": "2H", "quadrupole_coupling_size_MHz": 0.201, "highest_NQR_line_MHz": 0.154}, "H8": {"Vzz_1e21_V_per_m2": 2.61, "asymmetry": 0.08, "isotope": "2H", "quadrupole_coupling_size_MHz": 0.18, "highest_NQR_line_MHz": 0.139}, "H9": {"Vzz_1e21_V_per_m2": 2.87, "asymmetry": 0.07, "isotope": "2H", "quadrupole_coupling_size_MHz": 0.198, "highest_NQR_line_MHz": 0.152}, "H10": {"Vzz_1e21_V_per_m2": 2.78, "asymmetry": 0.05, "isotope": "2H", "quadrupole_coupling_size_MHz": 0.192, "highest_NQR_line_MHz": 0.147}, "H11": {"Vzz_1e21_V_per_m2": 2.83, "asymmetry": 0.09, "isotope": "2H", "quadrupole_coupling_size_MHz": 0.196, "highest_NQR_line_MHz": 0.151}, "H12": {"Vzz_1e21_V_per_m2": 2.89, "asymmetry": 0.07, "isotope": "2H", "quadrupole_coupling_size_MHz": 0.199, "highest_NQR_line_MHz": 0.153}, "O1": {"Vzz_1e21_V_per_m2": 12.6, "asymmetry": 0.23, "isotope": "17O", "quadrupole_coupling_size_MHz": 7.78, "highest_NQR_line_MHz": 2.31}, "O2": {"Vzz_1e21_V_per_m2": -21.9, "asymmetry": 0.73, "isotope": "17O", "quadrupole_coupling_size_MHz": 13.6, "highest_NQR_line_MHz": 3.75}, "O3": {"Vzz_1e21_V_per_m2": 18.1, "asymmetry": 0.76, "isotope": "17O", "quadrupole_coupling_size_MHz": 11.2, "highest_NQR_line_MHz": 3.08}, "O4": {"Vzz_1e21_V_per_m2": -21.4, "asymmetry": 0.79, "isotope": "17O", "quadrupole_coupling_size_MHz": 13.2, "highest_NQR_line_MHz": 3.63}, "N1": {"Vzz_1e21_V_per_m2": -7.73, "asymmetry": 0.04, "isotope": "14N", "quadrupole_coupling_size_MHz": 3.82, "highest_NQR_line_MHz": 2.9}, "N2": {"Vzz_1e21_V_per_m2": -2.42, "asymmetry": 0.25, "isotope": "14N", "quadrupole_coupling_size_MHz": 1.2, "highest_NQR_line_MHz": 0.974}, "Cl1": {"Vzz_1e21_V_per_m2": 35.2, "asymmetry": 0.09, "Vzz_axis": "towards a neighbouring C", "isotope": "35Cl", "quadrupole_coupling_size_MHz": 69.6, "highest_NQR_line_MHz": 34.8}, "Cl2": {"Vzz_1e21_V_per_m2": 36.2, "asymmetry": 0.11, "Vzz_axis": "towards a neighbouring C", "isotope": "35Cl", "quadrupole_coupling_size_MHz": 71.5, "highest_NQR_line_MHz": 35.8}}}, "structure": {"cell": {"a": 5.273, "b": 7.727, "c": 22.459, "alpha": 88.9, "beta": 84.81, "gamma": 67.03}, "sites": [["C", "2i", 0.0215, 0.1008, 0.14], ["C", "2i", 0.0274, 0.0911, 0.3516], ["C", "2i", 0.0408, 0.6929, 0.9441], ["C", "2i", 0.0712, 0.2456, 0.1092], ["C", "2i", 0.0654, 0.8501, 0.4238], ["C", "2i", 0.125, 0.3315, 0.7076], ["C", "2i", 0.2151, 0.0638, 0.5579], ["C", "2i", 0.1472, 0.9819, 0.8841], ["C", "2i", 0.1917, 0.4552, 0.6703], ["C", "2i", 0.1869, 0.9259, 0.3789], ["C", "2i", 0.2003, 0.3061, 0.7663], ["C", "2i", 0.2048, 0.7751, 0.9674], ["C", "2i", 0.2157, 0.123, 0.8519], ["C", "2i", 0.2527, 0.8222, 0.6297], ["C", "2i", 0.2589, 0.918, 0.938], ["C", "2i", 0.3737, 0.8986, 0.5846], ["C", "2i", 0.3343, 0.5558, 0.6913], ["C", "2i", 0.339, 0.4107, 0.788], ["C", "2i", 0.4019, 0.5354, 0.7505], ["H", "2i", -0.003, 0.4196, 0.0329], ["H", "2i", 0.0153, 0.2512, 0.6917], ["H", "2i", 0.1216, 0.1496, 0.3161], ["H", "2i", 0.0548, 0.9451, 0.2069], ["H", "2i", 0.1371, 0.4731, 0.6245], ["H", "2i", 0.1961, 0.3099, 0.128], ["H", "2i", 0.3081, 0.1271, 0.5238], ["H", "2i", 0.3517, 0.1755, 0.8726], ["H", "2i", 0.4047, 0.8563, 0.3647], ["H", "2i", 0.3869, 0.9798, 0.9566], ["H", "2i", 0.3946, 0.3997, 0.8336], ["H", "2i", 0.5932, 0.8278, 0.5719], ["O", "2i", 0.1292, 0.0436, 0.1913], ["O", "2i", 0.2548, 0.5929, 0.0513], ["O", "2i", 0.4315, 0.6643, 0.6549], ["O", "2i", 0.478, 0.7762, 0.0416], ["N", "2i", 0.1257, 0.177, 0.8003], ["N", "2i", 0.3194, 0.7107, 0.0233], ["Cl", "2i", 0.2643, 0.6434, 0.4579], ["Cl", "2i", 0.4378, 0.3273, 0.2239]], "relaxed_in": "r²SCAN+rVV10", "starting_structure": "a measured one from the Crystallography Open Database"}, "ground_state": {"method": "r²SCAN+rVV10", "program": "dft", "energy_above_hull_meV_per_atom": 380, "magnetic_order": "none"}, "notes_on_the_results": {"notes": ["By Löwdin's projections, Cl1's p orbital along the axis of Vzz holds 1.28 electrons, and the two across it 1.94 each on average; Cl2's p orbital along the axis of Vzz holds 1.26 electrons, and the two across it 1.93 each on average. These counts move charge from anions to cations, so they compare only between sites with like neighbours, and to about 0.03 electron. In our tests such counts followed large changes of a gradient, but not always those of about 10%.", "Where the asymmetry is near 1, Vzz's sign and axis say little.", "The remaining notes are on the crystal's structure and ground state.", "The crystal's relaxation moved far from the starting structure.", "Its volume ends 7% smaller than in the measured structure from which it began. The calculation leaves out thermal and zero-point expansion.", "In our tests on crystals of molecules, so narrow a gap in r²SCAN+rVV10 was typically 25 to 40% narrower than HSE06's, which may itself be too narrow."]}, "run_times": {"this_property": ["r²SCAN+rVV10 single point with electric field gradients (78 atoms, 48 k-points): 53 s on 16 vCPUs (Intel Xeon).", "r²SCAN+rVV10 single point (78 atoms, 48 k-points): 87 s on 16 vCPUs (Intel Xeon).", "Together these used 37 vCPU-minutes."]}}